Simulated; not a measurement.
{"formula": "Sr2NpO5(OH)", "space_group": "P1", "property": "relaxed structure and formation energy", "method": {"name": "r²SCAN", "program": "dft", "known_error": "On compounds of Pa to Cm in our tests, with or without rVV10, it missed over 50 measured formation enthalpies by 0.07 to 0.08 eV per atom and 147 volumes by 2.2% on average."}, "notes": ["A learned potential took the relaxation's first steps, and DFT finished it. No distortion of lower symmetry was looked for, except any that an order of spins or orbitals brings, so the crystal may be unstable against one.", "The values with spin–orbit coupling rest on a further run, with no atom moved. All the others leave it out. With Pa to Cm we haven't tested the coupling's effect on the formation energy against measurement, and it can differ much between functionals and between programs.", "The hull is built from a list of measured and predicted phases of these elements, in the same method. Most of those were relaxed by a learned potential and then loosely by DFT, which in a few left the potential's cell as it was.", "In our tests the cohesive energies of Th to Cm missed by up to 1 eV per atom.", "A label such as Sr1 counts that element's sites, in the structure's order.", "Our list of phases has no other structure of this formula, so none was compared.", "Neptunium has no stable isotope, so this crystal is radioactive.", "Where empty 5f levels set the gap, that in r²SCAN can be far narrower than a hybrid functional's, and we haven't tested it against measurement.", "With spin–orbit coupling a gap in r²SCAN is usually too narrow, so it needn't be nearer the real one than the gap without."], "values": {"formation_energy_eV_per_atom": -2.715, "energy_above_hull_meV_per_atom": 76, "cohesive_energy_eV_per_atom": 5.45, "band_gap_eV": 1.45, "gap_is_direct": false, "least_direct_gap_eV": 1.47, "density_g_per_cm3": 5.75, "volume_Å3_per_atom": 14.72, "magnetic_order": "none", "formation_energy_with_spin_orbit_eV_per_atom": -2.753, "band_gap_with_spin_orbit_eV": 1.11, "least_direct_gap_with_spin_orbit_eV": 1.15, "dimensions_of_bonding": 3, "is_polar": true, "nearest_neighbours_Å": {"O–H": 0.98, "Np–O": 1.91, "Sr–O": 2.47}, "neighbours": {"Sr1 and Sr2": "7 O at 2.47 to 2.84 Å", "Np": "6 O (5 at 1.91 to 2.02 and 1 at 2.29 Å) [NpO₆ octahedron, uneven bonds, angles 80 to 104°]", "O1": "1 H at 1.80 Å (bonded to another atom), 1 Np at 1.96 Å and 2 Sr at 2.52 and 2.65 Å", "O2 and O4": "1 Np at 1.91 to 2.02 Å and 2 Sr at 2.47 to 2.63 Å", "O3 and O6": "1 Np at 2.01 Å and 3 Sr at 2.53 to 2.84 Å", "O5": "1 H at 0.98 Å, 1 Np at 2.29 Å and 2 Sr at 2.52 and 2.56 Å", "H": "1 O at 0.98 Å, facing 1 O at 1.80 Å (O–H···O 155°)"}, "shortest_distances_of_other_pairs_Å": {"Sr–Np": 3.6, "Sr–Sr": 3.78}, "lowest_mixture_of_other_formulas": [{"formula": "Sr2NpO5", "space_group": "P2_1/c", "share_of_atoms": 0.4, "formation_energy_eV_per_atom": -3.284, "structure_is_by_analogy": true}, {"formula": "SrNpO4", "space_group": "Pbcm", "share_of_atoms": 0.3, "formation_energy_eV_per_atom": -3.276, "structure_is_by_analogy": true}, {"formula": "Sr(OH)2", "space_group": "Pnma", "share_of_atoms": 0.25, "formation_energy_eV_per_atom": -1.973, "structure_is_from": "the Materials Project"}, {"formula": "O2", "space_group": "C2/m", "share_of_atoms": 0.05, "formation_energy_eV_per_atom": -0.028, "structure_is_from": "the Materials Project"}], "energy_above_that_mixture_meV_per_atom": 76}, "structure": {"cell": {"a": 4.736, "b": 6.139, "c": 6.278, "alpha": 106.01, "beta": 106.05, "gamma": 112}, "sites": [["Sr", "1a", 0, 0, 0], ["Sr", "1a", 0.1212, 0.4147, 0.6512], ["Np", "1a", 0.5611, 0.6912, 0.3125], ["O", "1a", 0.015, 0.9482, 0.3873], ["O", "1a", 0.1232, 0.4652, 0.2736], ["O", "1a", 0.4119, 0.8122, 0.0564], ["O", "1a", 0.4512, 0.3837, 0.0179], ["O", "1a", 0.6436, 0.0335, 0.633], ["O", "1a", 0.7257, 0.6002, 0.5895], ["H", "1a", 0.4255, 0.0278, 0.5912]], "relaxed_in": "r²SCAN", "before_relaxation": {"source": "a calculated one from the Alexandria database", "space_group": "P1", "cell": {"a": 4.87, "b": 6.211, "c": 6.316, "alpha": 105.01, "beta": 107.22, "gamma": 112.51}, "sites": [["Sr", "1a", 0, 0, 0], ["Sr", "1a", 0.1108, 0.4123, 0.6471], ["Np", "1a", 0.5591, 0.6909, 0.3113], ["O", "1a", 0.0135, 0.9505, 0.3882], ["O", "1a", 0.1232, 0.461, 0.2709], ["O", "1a", 0.4033, 0.8082, 0.0528], ["O", "1a", 0.4475, 0.3844, 0.0202], ["O", "1a", 0.6352, 0.0284, 0.6232], ["O", "1a", 0.7318, 0.6041, 0.5907], ["H", "1a", 0.4158, 0.0194, 0.5754]]}}, "notes_on_the_results": {"notes": ["Through its 7 O, each Sr shares edges with 4 Sr and 3 Np, and corners with 2 Sr and 1 Np. Through its 6 O, Np shares edges with 6 Sr, and corners with 2 Sr.", "The formation energy is relative to fcc Sr (ferromagnetic in r²SCAN, unlike the real metal; the moments lower that metal by about 8 meV per Sr atom), α-Np, O₂ molecules and H₂ molecules.", "No moments survive from a start with parallel spins.", "The band gap is indirect, from a point near k = (0.38, 0.2, −0.08) to the zone-boundary point k = (0.5, −0.5, 0). The least direct gap lies at the zone-boundary point k = (0.5, 0, 0). Here k is in the reciprocal axes of the conventional cell."]}, "run_times": {"relaxation_and_ground_state": ["The learned potential PET-OMat, first guess at the structure, which DFT may not use (10 atoms): 8 s on 4 vCPUs (Intel Xeon).", "r²SCAN single point, 2 runs (10 atoms): 12 s (48 k-points) and 66 s (64 k-points, spin-polarised) on 4 vCPUs (Intel Xeon).", "r²SCAN single point, 2 runs (10 atoms): 6 s (252 k-points) and 19 s (64 k-points, spin-polarised) on 16 vCPUs (AMD EPYC).", "r²SCAN relaxation (10 atoms, 64 k-points, 8 steps): 43 s on 16 vCPUs (Intel Xeon).", "r²SCAN single point with band energies (10 atoms, 72 k-points, bands at 239 k-points): 26 s on 16 vCPUs (Intel Xeon).", "r²SCAN single point with band energies, 2 runs (10 atoms, 72 k-points): 23 s (bands at 30 k-points) and 25 s (bands at 60 k-points) on 4 vCPUs (Intel Xeon).", "r²SCAN+SOC single point with band energies, 2 runs (10 atoms, 48 k-points): 11 s (bands at 14 k-points) and 73 s (with a search for the band edges over many further k-points) on 16 vCPUs (AMD EPYC).", "Together these used 56 vCPU-minutes."]}}